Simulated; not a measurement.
{"formula": "Hf6PdTe2", "space_group": "P-62m", "property": "optical response and colour of a metal", "method": {"name": "r²SCAN", "program": "dft", "known_error": "In our tests on 21 metals, its reflectance near 633 nm missed the measured one by 4 percentage points in the median, but by 19 to 28 in copper, TiN and AuAl₂, and in an earlier test by 38 in VN."}, "notes": ["The spectrum is that of independent particles, without local fields or spin–orbit coupling. The free electrons' damping isn't calculated, but taken as 0.1 eV. The transitions between bands are smeared by 0.1 eV, and their lifetimes, which would smooth peaks and dips, are left out.", "A reflectance is a flat surface's at normal incidence, and the colour is that of its mirror reflection in daylight. They and ε are means over polarisations. The film is free-standing and has that mean ε, and the sunlight is AM1.5G. The sphere is far smaller than the wavelength, and a value for a range is a mean over photon energy.", "The lowest plasmon is taken as the first energy at which ε₁ rises through zero with an ε₂ under 2, or under 5 if that zero is sharp. The strongest peak of energy loss can lie far higher. Over 8 eV ε₁ often grazes zero, so the plasmon can be many eV wide, and another zero could have counted. Its energy hasn't been tested against measurement."], "caution": "Some of these results are doubtful; see the notes after them.", "values": {"unscreened_plasma_energy_of_free_electrons_eV": 3.05, "least_unscreened_plasma_energy_over_polarisations_eV": 1.23, "polarisation_of_plasmon_and_onset": "along c", "lowest_plasmon_eV": 18.08, "interband_onset_eV": null, "reflectance_percent": {"450 nm": 49, "550 nm": 51, "633 nm": 56, "650 nm": 58}, "permittivity_at_633_nm": {"ε1": -1.6, "ε2": 20}, "interband_ε2": {"0.5 eV": 52, "0.75 eV": 49, "1 eV": 31, "1.25 eV": 31, "1.5 eV": 34, "2 eV": 19, "3 eV": 15, "5 eV": 9.4}, "plasmonic_quality_−ε1/ε2_at_633_nm": 0.08, "colour_CIELAB": {"L*": 77, "a*": 1, "b*": 3, "C*": 3}, "sunlight_absorbed_by_an_opaque_piece_percent": 43, "daylight_through_a_10_nm_film_percent": 24, "width_of_hyperbolic_range_eV": 0.05, "absorption_of_a_small_sphere_in_water_um2_per_um3": {"400 to 700 nm": 14, "700 to 1350 nm": 4.1}, "mean_interband_ε2_from_800_to_2500_nm": 39}, "structure": {"cell": {"a": 7.682, "c": 3.706}, "sites": [["Hf", "3f", 0.4074, 0, 0], ["Hf", "3g", 0.7515, 0, 0.5], ["Pd", "1a", 0, 0, 0], ["Te", "2d", "1/3", "2/3", 0.5]], "relaxed_in": "r²SCAN", "starting_structure": "a calculated one from the Alexandria database"}, "ground_state": {"method": "r²SCAN", "program": "dft", "energy_above_hull_meV_per_atom": 60, "magnetic_order": "none"}, "notes_on_the_results": {"notes": ["The free electrons' plasma energy is 3.05 eV (1.2 across c and 5.0 along c). The plasmon is given for light polarised along c, where the crystal conducts best. That polarisation's ε₁ first rises through zero at 1.10 eV, but with an ε₂ of 23 that is too damped to count as a plasmon. The lowest zero that is sharp, or has little loss, is the plasmon at 18.08 eV.", "Up to 8 eV, the mean ε₂ of the transitions between bands has a local peak of 62 at 0.6 eV. For light polarised along c, the ε₂ of the transitions between bands is already over 1 at 0.3 eV, the lowest energy that is looked at, so no onset is given. A clear window, in which it stays under 1 just above the plasmon, is looked for only where the plasmon lies under 5 eV.", "At 633 nm, by axis, ε is 0.66 + 21i across c and −6.2 + 18i along c. Depending on the polarisation, it reflects 54% across c and 60% along c, a contrast of 5 points by the unrounded values.", "The absorption of a small sphere of it in water has no strong, clear peak between 0.5 and 5 eV, but rises to 54 μm² per μm³ by 5 eV. The sphere's plasmon needs ε₁ near −3.5 and a small ε₂.", "From 0.40 eV to 0.45 eV the crystal is hyperbolic: ε₁ is negative for one polarisation and positive for another, and in both larger in size than ε₂. The loss matters least at 0.43 eV, where ε is 52 + 48i across c and −81 + 75i along c. Its lower end is set by the positive ε₁, and just beyond it ε is 48 + 49i across c. Its upper end is set by the negative ε₁, and just beyond it ε is −68 + 70i along c.", "Its free electrons move almost only along one direction. Such a metal often opens a gap by a Peierls distortion, which needs a larger cell or less symmetry than the relaxation allows."]}, "run_times": {"this_property": ["r²SCAN single point with independent-particle optics (9 atoms, 432 k-points, 196 bands, k·p interpolation between the k-points): 4.5 min on 4 vCPUs (Intel Xeon)."]}}